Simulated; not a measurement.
{"formula": "Th2Se5", "space_group": "Pbcn", "property": "relaxed structure and ground state", "method": {"name": "RPBE", "program": "dft", "in_general": "The crystal is relaxed with density functional theory in a plane-wave PAW code, using RPBE, a GGA functional, with spin. DFT starts from a learned potential's guess (PET-MAD or PET-OMat) where that lies near the starting structure, and from the starting structure too where the guess goes far. A few collinear magnetic orders are tried wherever a moment survives, and the relaxation keeps the starting symmetry unless such an order lowers it. All this is at 0 K, for perfectly ordered crystals, without zero-point energy, spin–orbit coupling, a Hubbard U or long-range dispersion forces."}, "notes": ["Thorium has no stable isotope, so this crystal is radioactive."], "values": {"volume_Å3_per_atom": 25.33, "density_g_per_cm3": 8.04, "formation_energy_eV_per_atom": -1.435, "band_gap_eV": 0.72, "least_direct_gap_eV": 0.75, "magnetic_order": "none"}, "structure": {"cell": {"a": 8.081, "b": 10.852, "c": 8.089}, "sites": [["Th", "8d", 0.2602, 0.1479, -0.0103], ["Se", "4c", 0, 0.7501, 0.25], ["Se", "8d", 0.1121, 0.1028, 0.3615], ["Se", "8d", 0.1312, 0.3927, 0.1175]], "relaxed_in": "RPBE", "starting_structure": "a measured one from the Crystallography Open Database", "before_relaxation": {"space_group": "Pbcn", "cell": {"a": 7.922, "b": 10.715, "c": 7.938}, "sites": [["Th", "8d", 0.245, 0.147, 0.007], ["Se", "4c", 0, 0.755, 0.25], ["Se", "8d", 0.1, 0.112, 0.372], ["Se", "8d", 0.14, 0.4, 0.129]]}}, "measured": ["Measured at an unlisted temperature: a = 7.922 Å, b = 10.715 Å and c = 7.938 Å (Zeitschrift für Kristallographie 214, 341, 1999; COD 8103517). The relaxed volume is 5.3% larger. In the measured cell, the relaxed fractional coordinates put every atom within 0.19 Å of its measured place. One Th atom's nearest neighbours in the measured crystal include Se at 2.92 Å, and in the relaxed one those two lie 3.28 Å apart."], "notes_on_the_results": {"notes": ["Relaxed Th₂Se₅: space group Pbcn, 28 atoms in the primitive cell, 25.33 Å³ per atom, 8.04 g/cm³", "Neighbours: Th has 10 Se at 3.04 to 3.28 Å. Se1 has 4 Th at 3.07 Å. Se2 has 2 Se at 2.56 and 2.93 Å and 4 Th at 3.08 to 3.28 Å. Se3 has 2 Se at 2.93 and 3.02 Å and 4 Th at 3.04 to 3.17 Å.", "DFT ends in this structure both from the starting structure and from a learned potential's guess.", "Formation energy: −1.435 eV per atom, from fcc Th (space group Fm-3m) and trigonal Se (space group P3_121).", "Magnetism: no moments survive from a start with parallel spins.", "Band gap (RPBE): 0.72 eV, indirect, from a point near k = (0.44, 0.5, 0.06) to a point near k = (0.4, 0.04, 0.1). At their nearest, the two edges' k-points lie 0.27 Å⁻¹ apart. The least direct gap is 0.75 eV, at a point near k = (0.45, 0.01, 0.05). Here k is in the reciprocal axes of the conventional cell."]}, "run_times": {"this_calculation": ["The learned potential PET-MAD, first guess at the structure, which DFT may not use (28 atoms): 11 s on 4 vCPUs (Intel Xeon).", "RPBE single point, 2 runs (28 atoms, 3×3×3 k-mesh, spin-polarised): 28 s to 1.9 min each on 4 vCPUs.", "RPBE relaxation, 5 runs (28 atoms): from 19 s (3×3×3 k-mesh, 7 steps) to 29 s (72 k-points, 6 steps) on 16 vCPUs (AMD EPYC), summing to 1.9 min.", "RPBE relaxation (28 atoms, 8 k-points, 6 steps): 76 s on 4 vCPUs (Intel Xeon).", "RPBE single point with band energies, 6 runs (28 atoms, 36 k-points): from 20 s (bands at 20 k-points) to 49 s (bands at 73 k-points) on 16 vCPUs, summing to 3.1 min.", "Together these used 95 vCPU-minutes."]}}